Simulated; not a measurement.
{"formula": "Ca2HgSb", "space_group": "Amm2", "property": "electric field gradients and quadrupole couplings", "method": {"name": "r²SCAN+rVV10", "program": "dft", "known_error": "These runs use's own PAW data, which differ from the ground state's."}, "notes": ["The gradients are for atoms at rest. Vzz is the tensor's principal value of largest size. A coupling is the size of eQVzz/h, for the isotope's tabulated quadrupole moment Q (Stone, IAEA, INDC(NDS)-0833, 2021). A site's number counts its element's sites in the structure's order.", "Spin–orbit coupling is left out, which can move the gradients at and beside Hg and Sb. In our tests it moved some heavy elements' by next to nothing, and Bi's in Bi₂Se₃ by over half.", "We haven't compared a gradient at Hg with measurement, so the known error doesn't cover it."], "caution": "Some of these results are doubtful; see the notes after them.", "structure": {"cell": {"a": 4.534, "b": 4.434, "c": 11.455}, "sites": [["Ca", "2a", 0, 0, 0], ["Ca", "2b", 0.5, 0, 0.2702], ["Hg", "2a", 0, 0, 0.7302], ["Sb", "2b", 0.5, 0, 0.5508]], "relaxed_in": "r²SCAN+rVV10", "starting_structure": "a calculated one from the Alexandria database"}, "values": {"sites": {"Ca1": {"Vzz_1e21_V_per_m2": 0.3, "asymmetry": 0.82, "isotope": "43Ca", "quadrupole_coupling_size_MHz": 0.295, "highest_NQR_line_MHz": 0.059}, "Ca2": {"Vzz_1e21_V_per_m2": 1.37, "asymmetry": 0.77, "isotope": "43Ca", "quadrupole_coupling_size_MHz": 1.35, "highest_NQR_line_MHz": 0.27}, "Hg": {"Vzz_1e21_V_per_m2": 12.7, "asymmetry": 0.88, "Vzz_axis": "along a", "isotope": "201Hg", "quadrupole_coupling_size_MHz": 119, "highest_NQR_line_MHz": 66.7}, "Sb": {"Vzz_1e21_V_per_m2": -13.4, "asymmetry": 0.04, "isotope": "121Sb", "quadrupole_coupling_size_MHz": 177, "highest_NQR_line_MHz": 52.9}}}, "ground_state": {"method": "r²SCAN+rVV10", "program": "dft", "energy_above_hull_meV_per_atom": 36, "magnetic_order": "none"}, "notes_on_the_results": {"notes": ["At Ca1, Ca2 and Sb, a coarser mesh of k-points may change the gradient by up to a quarter, or by 0.04 × 10²¹ V/m² where it is small.", "Where the asymmetry is near 1, Vzz's sign and axis say little."]}, "run_times": {"this_property": ["r²SCAN+rVV10 single point with electric field gradients (4 atoms, 9,000 k-points): 4.4 min on 4 vCPUs (Intel Xeon).", "r²SCAN+rVV10 single point with electric field gradients on a coarser k-mesh as a check (4 atoms, 3,600 k-points): 2.5 min on 4 vCPUs (Intel Xeon).", "Together these used 28 vCPU-minutes."]}}